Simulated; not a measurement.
{"formula": "WFe2Ir", "space_group": "P4/mmm", "property": "altermagnetism and spin splitting", "method": {"name": "r²SCAN", "program": "The DFT code and BoltzTraP2 26.3.1", "known_error": "Its classing of a given order agreed with a second analysis for all 137 antiferromagnets in our tests, and r²SCAN overstated the largest splitting by 40% in the one metal that we set against photoemission (Yang et al., arXiv:2405.12575)."}, "notes": ["In the calculated order, spins are opposed in all of the Fe–Fe pairs at 2.72 Å and in none at 3.56 Å. The real crystal's pattern can be another.", "The remaining notes are on the crystal's structure and ground state.", "r²SCAN puts the magnetic metals Cr, Fe and Co too low in energy beside many of their compounds, so one that has been made can seem unstable, most of all where that element is among its competing phases.", "r²SCAN can give a metal moments that are too large, or that the real one lacks, and can choose the wrong order."], "structure": {"cell": {"a": 3.846, "c": 3.558}, "sites": [["W", "1a", 0, 0, 0], ["Fe", "2e", 0, 0.5, 0.5], ["Ir", "1c", 0.5, 0.5, 0]], "relaxed_in": "r²SCAN", "starting_structure": "a calculated one from the Alexandria database"}, "values": {"is_altermagnet": true, "largest_spin_moment_within_a_sphere_μB": 2.37, "wave_type": "d", "mean_splitting_in_the_top_1_eV_of_filled_states_eV": 0.333, "mean_splitting_in_the_bottom_1_eV_of_empty_states_eV": 0.2, "largest_splitting_in_those_filled_states_eV": 1.437, "largest_spin_polarisation_of_a_current_percent": 22, "is_clearly_below_other_sorts_of_order": null, "best_other_order_less_best_altermagnet_meV_per_magnetic_atom": 5.1}, "ground_state": {"method": "r²SCAN", "program": "dft", "energy_above_hull_meV_per_atom": 144, "magnetic_order": "antiferromagnetic"}, "notes_on_the_results": {"notes": ["It is an altermagnet, of d-wave type. No translation or inversion takes one spin's atoms to the other's, but a fourfold rotation does. So the two spins' bands are split, with a sign that changes across two surfaces through Γ. Of the orders that were searched, the best that isn't an altermagnet lies 6.6 meV per Fe higher. That compares the best order of each sort on the structure and k-points of the search's rougher runs, and so leaves out what each gains by relaxing. An order that alternates from cell to cell is no altermagnet. For each of the 5 distinct ways to double the cell, the one that is most like this order was also run, with no atom moved from this order's own relaxed structure. The lowest of those, which alternates across the (001) planes, lies 5.1 meV per Fe higher. The energy that is given for the best other order counts the lowest of the doubled cells too.", "The splittings leave out spin–orbit coupling, and are between each band and the same band of the other spin at its k-point. A mean splitting is over a mesh of 1,009 k-points that is skewed to keep off the planes where symmetry allows no splitting. The largest splitting found in the top 1 eV of the filled states is 1.44 eV, between −1.47 and −0.03 eV from the Fermi level, at a point near k = (0.5, 0, 0.46). Bands are paired in order of energy, which understates a splitting where they cross. By BoltzTraP2, at 300 K and with one relaxation time for both spins, a current is polarised by up to 22%, one way along [0 1 0] and the other way along [1 0 0]. Here k is in the reciprocal axes of the conventional cell."]}, "run_times": {"this_property": ["r²SCAN single point with band energies (4 atoms, 3,888 k-points, bands at 504 k-points, spin-polarised): 17 s on 16 vCPUs (Intel Xeon).", "BoltzTraP2, band interpolation and Boltzmann transport for one spin (4 atoms, 6 bands, 595 irreducible k-points): 5 s on 16 vCPUs (Intel Xeon).", "r²SCAN single point, 6 runs (spin-polarised): from 12 s (4 atoms, 768 k-points) to 48 s (8 atoms, 384 k-points) on 4 vCPUs (Intel Xeon), summing to 2.6 min.", "Together these used 16 vCPU-minutes."]}}